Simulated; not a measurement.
{"formula": "K3Cu3Th2S7", "space_group": "Cmcm", "property": "the gap in a hybrid whose share of exact exchange follows the crystal's screening", "method": {"name": "a dielectric-dependent hybrid, starting from the crystal as relaxed in r²SCAN", "program": "dft", "run_in": "DD-r²SCANH with spin–orbit coupling", "in_general": "DD-r²SCANH is r²SCAN with a share 1/ε∞ of exact exchange at every range. Elements beyond Ni bring spin–orbit coupling, except beside some lanthanides. Zero-point motion, narrowing wide gaps by up to 1 eV, is omitted. Allowing for both, over 39 solids (Riemelmoser et al., 2026, Nat. Commun. 17, 8323) its mean error was 0.1 eV for gaps under 4.5 eV and 0.4 above. HSE06 rivals it only below 2 eV. The DFT code gives the permittivity and the levels, and our own scripts find the band edges among them.", "caveats": ["This hybrid has no fitted number, but its authors chose r²SCAN as its base by agreement with measured band gaps, and this crystal may have been among those compared.", "Its structure was published in Pbcn, which lies within 0.1 Å of Cmcm, the group used here."]}, "notes": ["The DFT code calculated the crystal as relaxed in r²SCAN, with no atom moved, in the dielectric-dependent hybrid DD-r²SCANH, which here is r²SCAN with 18.9% exact exchange at every range."], "caution": "Some of these results are doubtful; see the notes after them.", "values": {"band_gap_by_DD-r²SCANH_in_eV": 2.82, "excess_of_the_least_direct_gap_over_the_band_gap_by_DD-r²SCANH_in_eV": 0, "electronic_permittivity_by_r²SCAN": 5.29}, "structure": {"cell": {"a": 4.057, "b": 14.172, "c": 24.698}, "sites": [["K", "4c", 0, 0.0693, 0.25], ["K", "8f", 0, 0.454, 0.5618], ["Cu", "4c", 0, 0.3417, 0.25], ["Cu", "8f", 0, 0.2627, 0.0372], ["Th", "8f", 0, 0.1904, 0.6418], ["S", "4c", 0, 0.7496, 0.25], ["S", "8f", 0, 0.1427, 0.532], ["S", "8f", 0, 0.1819, 0.1196], ["S", "8f", 0, 0.4346, 0.1728]], "relaxed_in": "r²SCAN", "starting_structure": "a calculated one from the Materials Project"}, "notes_on_the_results": {"notes": ["That share is the inverse of the electronic permittivity, which by perturbation theory in r²SCAN is 5.29, the mean of the principal values 4.02, 5.85 and 6.01.", "Band gap in DD-r²SCANH, with spin–orbit coupling: 2.82 eV, direct, at the zone-boundary point k = (0, 1, 0). Without the coupling the band gap is the same. The change that the coupling makes was found on a coarser k-mesh. Here k is in the reciprocal axes of the conventional cell.", "This crystal may have f levels at a band edge. None of the solids behind this hybrid's stated error does, so its error here may be larger."]}, "run_times": {"this_calculation": ["r²SCAN DFPT permittivity and Born charges with their ground state (30 atoms, 40 k-points, further k-points of its own for the field's response): 2.6 min on 16 vCPUs (AMD EPYC).", "r²SCAN-based global hybrid single point with band energies, 2 runs (30 atoms): 2.3 min (15 k-points, bands at 3 k-points) and 5.2 min (20 k-points, bands at 2 k-points) on 32 vCPUs (AMD EPYC).", "r²SCAN+SOC single point with band energies (30 atoms, 15 k-points, with a search for the band edges over many further k-points): 86 s on 16 vCPUs (AMD EPYC).", "r²SCAN-based global hybrid+SOC single point with band energies (30 atoms, 15 k-points, bands at 1 k-point): 3.4 h on 8 vCPUs (AMD EPYC).", "Together these used 33 vCPU-hours."]}}